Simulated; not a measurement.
{"formula": "Tl2VF5", "space_group": "C2/c", "property": "magnetic ground state among collinear orders", "method": {"name": "r²SCAN+U (U = 1 eV on V)", "program": "dft", "known_error": "On oxides and halides with a U in our tests, it told rightly whether a magnet has a net moment or is an antiferromagnet in 158 of 184, missed measured ordered moments by 0.3 μB on average, and gave an order to 10 of 11 that really have none. Its competing phases and elements may have used any of our builds. Put on one zero, their energies agreed within 0.13 meV per atom in nine of ten, but about one magnetic run in fifty ended in another state."}, "notes": ["The moments are spins alone, and a site's is that within a sphere whose radius is about 0.4 of its atom's shortest bond.", "The values with spin–orbit coupling rest on a further run, with no atom moved and the spins started along c. All the others leave it out.", "In our tests on five chlorides and bromides, the gap in r²SCAN with a U was up to 1.5 eV too narrow. We have tested no fluoride, whose gap may be several eV too narrow."], "caution": "Some of these results are doubtful; see the notes after them.", "values": {"magnetic_order": "antiferromagnetic", "kind_of_order_is_decided_in_this_method": true, "net_moment_μB_per_formula_unit": 0.0, "site_moments_μB": {"V": [1.52, -1.52]}, "with_spin_orbit": {"sizes_of_spin_moments_μB": {"V": 1.52}}, "without_it_on_the_same_k_points": {"sizes_of_spin_moments_μB": {"V": 1.52}}, "list_of_orders": [{"order": "the ground state's order (spins opposed in all of the V–V pairs at 3.87 Å, none at 6.07 Å, all at 6.50 Å and none at 7.44 Å)", "energy_meV_per_magnetic_atom": -3.4}, {"order": "spins opposed in all of the V–V pairs at 3.87 Å, all at 6.07 Å, half at 6.50 Å and half at 7.44 Å", "energy_meV_per_magnetic_atom": -3.4}, {"order": "spins opposed in all of the V–V pairs at 3.87 Å, none at 6.07 Å, none at 6.50 Å and all at 7.44 Å", "energy_meV_per_magnetic_atom": -3.4}, {"order": "spins opposed in half of the V–V pairs at 3.87 Å, none at 6.07 Å, half at 6.50 Å and none at 7.44 Å", "energy_meV_per_magnetic_atom": -1.6}, {"order": "parallel spins", "energy_meV_per_magnetic_atom": 0}]}, "structure": {"cell": {"a": 13.578, "b": 6.074, "c": 7.737, "beta": 122.29}, "sites": [["Tl", "8f", 0.1636, 0.5038, 0.4767], ["V", "4a", 0, 0, 0], ["F", "4e", 0, 0.8931, 0.25], ["F", "8f", 0.0493, 0.2868, 0.1169], ["F", "8f", 0.1584, 0.097, 0.6235]], "relaxed_in": "r²SCAN+U (U = 1 eV on V)", "starting_structure": "a calculated one from the Alexandria database"}, "ground_state": {"method": "r²SCAN+U", "program": "dft", "energy_above_hull_meV_per_atom": 0}, "notes_on_the_results": {"notes": ["By their coarse meshes of k-points, the list's energies can be several meV off.", "Spins are opposed in all of the V–V pairs at 3.87 Å. The spins form alternating (001) layers, 3.3 Å apart. The pairs that F bridges at over 140° are V–F–V at 3.87 Å (143°), all opposed.", "This is the lowest state found from nine collinear starts. The list's distances and energies, per V, are from rougher runs with fewer k-points, on the structure relaxed from parallel spins. With the two compared states relaxed and with the full k-points, this state lies 3.6 meV per V below parallel spins. The list leaves out further states, from −1.6 up.", "The electrons with a U may settle in several states, and this is the lowest that a search found in this cell."]}}